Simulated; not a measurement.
{"formula": "Pr2Zn5Pb", "space_group": "Cmcm", "property": "optical response and colour of a metal", "method": {"name": "r²SCAN", "program": "our DFT code", "known_error": "In our tests on 21 metals, its reflectance near 633 nm missed the measured one by 4 percentage points in the median, but by 19 to 28 in copper, TiN and AuAl₂, and in an earlier test by 38 in VN."}, "notes": ["The spectrum is that of independent particles, without local fields or spin–orbit coupling. The free electrons' damping isn't calculated, but taken as 0.1 eV. The transitions between bands are smeared by 0.1 eV, and their lifetimes, which would smooth peaks and dips, are left out.", "A reflectance is a flat surface's at normal incidence, and the colour is that of its mirror reflection in daylight. They and ε are means over polarisations. The film is free-standing and has that mean ε, and the sunlight is AM1.5G. The sphere is far smaller than the wavelength, and a value for a range is a mean over photon energy. The dip is the lowest clear local minimum from 390 to 750 nm, and its place is only rough.", "The 4f electrons of Pr are held in the core, so every transition from or to them is missing.", "The lowest plasmon is taken as the first energy at which ε₁ rises through zero with an ε₂ under 2, or under 5 if that zero is sharp. The strongest peak of energy loss can lie far higher. Over 8 eV ε₁ often grazes zero, so the plasmon can be many eV wide, and another zero could have counted. Its energy hasn't been tested against measurement.", "The remaining notes are on the crystal's structure and ground state.", "Pr is calculated as trivalent, with its 4f electrons held in the core, so their moment and levels are left out. Its PAW file is pslibrary's, regenerated with an added f projector that was set by agreement with VASP.", "The ground state's values with spin–orbit coupling are our DFT code's without it, plus the changes that VASP finds in r²SCAN, since our DFT code can't add it with our PAW files that hold 4f electrons in the core."], "structure": {"cell": {"a": 4.468, "b": 16.715, "c": 9.11}, "sites": [["Pr", "4a", 0, 0, 0], ["Pr", "4c", 0, 0.2053, 0.25], ["Zn", "4c", 0, 0.3917, 0.25], ["Zn", "8f", 0, 0.1852, 0.6099], ["Zn", "8f", 0, 0.341, 0.5129], ["Pb", "4c", 0, 0.5542, 0.25]], "relaxed_in": "r²SCAN", "starting_structure": "a measured one from the Crystallography Open Database"}, "values": {"unscreened_plasma_energy_of_free_electrons_eV": 2.92, "least_unscreened_plasma_energy_over_polarisations_eV": 1.9, "polarisation_of_plasmon_and_onset": "along a", "lowest_plasmon_eV": 13.12, "interband_onset_eV": null, "reflectance_percent": {"450 nm": 57, "550 nm": 51, "633 nm": 50, "650 nm": 51}, "permittivity_at_633_nm": {"ε1": 1.4, "ε2": 19}, "dip_in_reflectance": {"wavelength_nm": 610, "reflectance_percent": 49}, "interband_ε2": {"0.5 eV": 64, "0.75 eV": 43, "1 eV": 34, "1.25 eV": 30, "1.5 eV": 27, "2 eV": 18, "3 eV": 18, "5 eV": 7.5}, "colour_CIELAB": {"L*": 77, "a*": -1, "b*": -5, "C*": 5}, "sunlight_absorbed_by_an_opaque_piece_percent": 43, "daylight_through_a_10_nm_film_percent": 22, "width_of_hyperbolic_range_eV": 0.0, "absorption_of_a_small_sphere_in_water_um2_per_um3": {"400 to 700 nm": 12, "700 to 1350 nm": 5.2}, "mean_interband_ε2_from_800_to_2500_nm": 37}, "ground_state": {"method": "r²SCAN", "program": "our DFT code", "energy_above_hull_meV_per_atom": 6, "magnetic_order_without_4f_moments": "none"}, "notes_on_the_results": {"notes": ["The free electrons' plasma energy is 2.92 eV (3.9 along a, 1.9 along b and 2.7 along c). The plasmon is given for light polarised along a, where the crystal conducts best. That polarisation's ε₁ first rises through zero at 1.50 eV, but with an ε₂ of 18 that is too damped to count as a plasmon. The lowest zero that is sharp, or has little loss, is the plasmon at 13.12 eV.", "For light polarised along a, the ε₂ of the transitions between bands is already over 1 at 0.3 eV, the lowest energy that is looked at, so no onset is given. A clear window, in which it stays under 1 just above the plasmon, is looked for only where the plasmon lies under 5 eV.", "At 633 nm, by axis, ε is 3.9 + 13i along a, −5.4 + 28i along b and 5.7 + 15i along c. Depending on the polarisation, it reflects 42% along a, 62% along b and 45% along c, a contrast of 20 points.", "The absorption of a small sphere of it in water has no strong, clear peak between 0.5 and 5 eV, but rises to 68 μm² per μm³ by 5 eV. The sphere's plasmon needs ε₁ near −3.5 and a small ε₂.", "From 0.3 eV, the lowest energy that is looked at, to 1.49 eV, ε₁ is negative for one polarisation and positive for another, and that is the widest of several such stretches. But to count as hyperbolic it has to be larger in size than ε₂ in both, and no such range is 0.05 eV wide. Within that stretch it comes nearest at 0.38 eV, where ε is −55 + 73i along a, 29 + 75i along b and 4.3 + 104i along c."]}, "run_times": {"this_property": ["Our DFT code, r²SCAN single point with independent-particle optics (16 atoms, 192 k-points, 117 empty bands): 22 min on 16 vCPUs (AMD EPYC)."]}}